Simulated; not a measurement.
{"formula": "YHfIrO6", "space_group": "P-31c", "property": "Mössbauer parameters", "of": {"nucleus": "193Ir"}, "method": {"name": "r²SCAN", "program": "dft", "known_error": "These runs use the DFT code's usual PAW data, as the ground state did."}, "notes": ["The hyperfine field rests on the calculated magnetic order, leaves out its orbital and dipolar parts, which can be as large, and isn't given as a value. It has hardly been tested at this nucleus, and may be several times off.", "Spin–orbit coupling is left out, which can move the gradients at and beside Hf and Ir. In our tests it moved some heavy elements' by next to nothing, and Bi's in Bi₂Se₃ by over half.", "The gradients are those of the magnetic state, whose order, uneven filling of the orbitals or slight distortion can give a site a gradient or an asymmetry that the structure's symmetry forbids.", "The gradient at Ir depends on how its open d shell is filled, which spin–orbit coupling, left out here, can change. In our tests on four salts of Fe with nearly degenerate d orbitals, the splittings were mostly 1.6 to 3 times too large.", "The remaining notes are on the crystal's structure and ground state.", "The magnetic orders were compared without spin–orbit coupling, which is strong on Ir, and can change which is lowest.", "r²SCAN can choose the wrong magnetic order, or give one to a crystal that really has none."], "caution": "The crystal's structure or ground state is in some doubt; see the notes after the results.", "values": {"sites": {"Ir": {"isomer_shift_mm_per_s": -0.22, "quadrupole_splitting_mm_per_s": 3.29, "Vzz_1e21_V_per_m2": 21.2, "asymmetry": 0.2, "Vzz_axis": "at 13° to its shortest bond (to O)", "contact_hyperfine_field_T": null}}}, "structure": {"cell": {"a": 5.251, "c": 9.773}, "sites": [["Y", "2b", 0, 0, 0], ["Hf", "2c", "1/3", "2/3", 0.25], ["Ir", "2d", "2/3", "1/3", 0.25], ["O", "12i", 0.0161, 0.3604, 0.6375]], "relaxed_in": "r²SCAN", "starting_structure": "a calculated one from the Alexandria database"}, "ground_state": {"method": "r²SCAN", "program": "dft", "energy_above_hull_meV_per_atom": 95, "magnetic_order": "antiferromagnetic"}, "notes_on_the_results": {"notes": ["The parameters are for atoms at rest. Velocities are for the γ ray of 73 keV. The splitting has the sign of eQVzz, for the ground level's tabulated quadrupole moment Q of +751 mb (Stone, IAEA, INDC(NDS)-0833, 2021).", "At Ir the calculation gives a contact hyperfine field of size 60.9 T.", "By Löwdin's projections in the DFT code, Ir's d orbitals hold 6.75 electrons, and dxy + dx²−y² − (dxz + dyz)/2 − dz² is +0.42, with z along the axis of Vzz. These counts move charge from anions to cations, so they compare only between sites with like neighbours, and to about 0.03 electron. A positive imbalance makes Vzz more positive, but uneven p orbitals, which aren't counted, often outweigh it.", "The isomer shift is against Ir metal, from the density at the nucleus by a straight line that is fitted to the measured shifts of 7 sites. So few sites make the known error itself unsure, and five of them are complex ions, which we calculated in salts of our own choice.", "The remaining notes are on the crystal's structure and ground state.", "A distortion to a lower symmetry strains the crystal by up to 0.7% and shifts atoms by up to 0.06 Å, which is averaged out in the structure that is given.", "Without a U, the gap in r²SCAN of a compound with moments on an open d shell can be several times too narrow.", "By the formula's charges, its Ir has four 5d electrons, and in an octahedron spin–orbit coupling usually leaves such an ion with no moment (J = 0). So the real crystal may well have no moments on Ir, and no order of them. In our tests K₂OsBr₆ and Ba₂YIrO₆ kept their moments even with the coupling, though both are really non-magnetic (Warzanowski et al., doi:10.1103/PhysRevB.108.125120, 2023; and Hammerath et al., arXiv:1707.06027, 2017)."]}, "run_times": {"this_property": ["r²SCAN single point with electric field gradients (18 atoms, 160 k-points, spin-polarised): 5.8 min on 4 vCPUs (Intel Xeon).", "r²SCAN single point (18 atoms, 160 k-points, spin-polarised): 59 s on 16 vCPUs (AMD EPYC).", "Together these used 39 vCPU-minutes."]}}